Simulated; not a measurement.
{"formula": "LiHC2O2", "space_group": "P-1", "property": "Seebeck coefficient against doping and temperature", "of": {"carriers": "holes"}, "method": {"name": "Boltzmann equation at a constant relaxation time, on r²SCAN's bands with spin–orbit coupling", "program": "The DFT code and BoltzTraP2 26.3.1", "known_error": "In our only tests with gaps over 1 eV in r²SCAN, on three oxides and TiCoSb, whose gaps reach 2.2 eV, it fell short of all 14 measured coefficients, typically by a third."}, "notes": ["BoltzTraP2 interpolated the bands from 369 k-points that symmetry leaves distinct, and misses further points near the edges by about 1 meV.", "Each mass is that of one parabolic band with as many holes and the same conductivity or Seebeck coefficient.", "The values without an axis are for grains of all orientations side by side. In so low a symmetry the axes are the conductivity's principal ones, which are found anew at each doping and temperature.", "While one sign of carrier conducts, the coefficient depends on how the relaxation time changes with energy, and not on its length. The second set of values has scattering in proportion to the density of states, which in doped crystals missed measurements by more, nearly always falling short, and sometimes had the wrong sign.", "Doping only moves the Fermi level in the static crystal's bands, which is crude at 10²¹ per cm³. Phonon drag and polarons are left out, and whether the crystal can be so doped or so heated isn't calculated.", "The remaining notes are on the crystal's structure and ground state.", "The gap in r²SCAN is typically 20 to 30% too narrow, by our tests."], "caution": "Some of these results are doubtful; see the notes after them.", "structure": {"cell": {"a": 3.329, "b": 4.932, "c": 7.445, "alpha": 77.04, "beta": 86.69, "gamma": 78.76}, "sites": [["Li", "2i", 0.0504, 0.3222, 0.3779], ["H", "2i", 0.3568, 0.3225, 0.9499], ["C", "2i", 0.3, 0.0619, 0.7527], ["C", "2i", 0.4175, 0.1058, 0.9323], ["O", "2i", 0.0968, 0.2726, 0.6457], ["O", "2i", 0.3971, 0.8182, 0.7165]], "relaxed_in": "r²SCAN", "starting_structure": "a measured one from the Crystallography Open Database"}, "values": {"net_doping_per_cm3": [1e+18, 1e+19, 1e+20, 1e+21], "seebeck_coefficient_microvolt_per_K": {"300 K": [766, 568, 371, 185], "600 K": [848, 649, 451, 255], "900 K": [889, 690, 492, 295]}, "seebeck_coefficient_with_scattering_by_density_of_states_microvolt_per_K": {"300 K": [695, 497, 301, 122], "600 K": [797, 599, 401, 209], "900 K": [856, 658, 460, 266]}, "seebeck_coefficient_by_axis_microvolt_per_K": {"best conducting": {"300 K": [750, 552, 355, 167], "600 K": [830, 631, 433, 237], "900 K": [878, 679, 481, 285]}, "second": {"300 K": [784, 586, 389, 204], "600 K": [863, 665, 466, 270], "900 K": [896, 698, 499, 301]}, "third": {"300 K": [805, 607, 409, 218], "600 K": [875, 677, 479, 281], "900 K": [906, 708, 510, 311]}}, "conductivity_over_relaxation_time_1e18_per_ohm_m_s": {"300 K": [0.0058, 0.058, 0.57, 5.2], "600 K": [0.0038, 0.038, 0.38, 3.6], "900 K": [0.0029, 0.029, 0.29, 2.8]}, "conductivity_over_relaxation_time_by_axis_1e18_per_ohm_m_s": {"best conducting": {"300 K": [0.01, 0.1, 1.0, 8.7], "600 K": [0.0059, 0.059, 0.58, 5.4], "900 K": [0.0042, 0.042, 0.41, 3.9]}, "second": {"300 K": [0.0055, 0.055, 0.55, 5.2], "600 K": [0.0042, 0.042, 0.42, 4.1], "900 K": [0.0034, 0.034, 0.34, 3.3]}, "third": {"300 K": [0.0017, 0.017, 0.17, 1.6], "600 K": [0.0015, 0.015, 0.15, 1.4], "900 K": [0.0012, 0.012, 0.12, 1.2]}}, "fermi_level_below_the_valence_band_top_eV": {"300 K": [-0.17, -0.11, -0.05, 0.02], "600 K": [-0.4, -0.28, -0.16, -0.04], "900 K": [-0.66, -0.48, -0.3, -0.11]}, "conductivity_mass_in_electron_masses": {"300 K": [4.9, 4.9, 4.9, 5.4], "600 K": [7.3, 7.3, 7.4, 7.8], "900 K": [9.6, 9.6, 9.7, 10]}, "seebeck_mass_in_electron_masses": {"300 K": [8.3, 8.3, 8.3, 8.4], "600 K": [7.8, 7.8, 7.8, 7.6], "900 K": [7.1, 7.1, 7.1, 7.0]}, "highest_power_factor_over_relaxation_time_1e10_W_per_m_K2_s": {"300 K": 18, "600 K": 24, "900 K": 25}, "doping_at_that_power_factor_per_cm3": {"300 K": 1e+21, "600 K": 1e+21, "900 K": 1e+21}, "seebeck_coefficient_at_that_power_factor_microvolt_per_K": {"300 K": 185, "600 K": 255, "900 K": 295}, "gap_of_these_bands_eV": 3.59}, "ground_state": {"method": "r²SCAN", "program": "dft", "energy_above_hull_meV_per_atom": 159, "magnetic_order": "none"}, "notes_on_the_results": {"notes": ["The bands have a gap of 3.59 eV, against a gap of 3.59 eV without spin–orbit coupling.", "Within 0.3 eV of their top, the valence bands have maxima at a point near k = (0.05, 0.11, 0.27) (2 valleys), at a point near k = (0, 0.07, 0.12) (2 valleys, 0.09 eV lower) and at Γ (one valley, 0.18 eV lower). Here k is in the reciprocal axes of the conventional cell. Valleys with a barrier of under 15 meV between them count as one.", "The highest power factor is sought among the dopings of 10¹⁷ to 10²¹ per cm³ that give the coefficient the carriers' own sign, and leave the Fermi level within 0.5 eV of the gap. At 300, 600 and 900 K it is still rising at one of those limits."]}, "run_times": {"this_property": ["r²SCAN+SOC single point with band energies, 2 runs (12 atoms, 100 k-points): 9 s (bands at 170 k-points) and 10 s (bands at 239 k-points) on 16 vCPUs (AMD EPYC).", "BoltzTraP2, band interpolation and Boltzmann transport (12 atoms, 8 bands, 369 irreducible k-points): 7 s on 4 vCPUs (AMD EPYC).", "BoltzTraP2, band interpolation and search for valleys (12 atoms, 8 bands, 369 irreducible k-points): 3 s on 4 vCPUs (AMD EPYC).", "Together these used 5.7 vCPU-minutes."]}}